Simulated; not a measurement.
{"formula": "TiTa5W4", "space_group": "P4/mmm", "property": "electric field gradients and quadrupole couplings", "method": {"name": "r²SCAN", "program": "dft", "known_error": "In our tests on 74 crystals, none a known magnet or with a U, 83 quadrupole couplings lay typically 10% from the measured ones, but small ones can be far off, and in four salts with nearly degenerate d orbitals Fe's Mössbauer splittings were mostly 1.6 to 3 times too large."}, "notes": ["The gradients are for atoms at rest. Vzz is the tensor's principal value of largest size. A coupling is the size of eQVzz/h, for the isotope's tabulated quadrupole moment Q (Stone, IAEA, INDC(NDS)-0833, 2021). A site's number counts its element's sites in the structure's order.", "Spin–orbit coupling is left out, which can move the gradients at and beside Ta and W. In our tests it moved some heavy elements' by next to nothing, and Bi's in Bi₂Se₃ by over half.", "We haven't compared a gradient at W1 with measurement, so the known error doesn't cover it."], "caution": "The crystal's structure or ground state is in some doubt; see the notes after the results.", "values": {"sites": {"Ti": {"Vzz_1e21_V_per_m2": 0.76, "asymmetry": 0.0, "Vzz_axis": "along c", "isotope": "49Ti", "quadrupole_coupling_size_MHz": 4.52, "highest_NQR_line_MHz": 0.968}, "Ta1": {"Vzz_1e21_V_per_m2": null}, "Ta2": {"Vzz_1e21_V_per_m2": null}, "Ta3": {"Vzz_1e21_V_per_m2": -2.61, "asymmetry": 0.0, "isotope": "181Ta", "quadrupole_coupling_size_MHz": 200, "highest_NQR_line_MHz": 42.9}, "W1": {"Vzz_1e21_V_per_m2": -1.21, "asymmetry": 0.0}, "W2": {"Vzz_1e21_V_per_m2": null}}}, "structure": {"cell": {"a": 3.237, "c": 16.199}, "sites": [["Ti", "1a", 0, 0, 0], ["Ta", "1d", 0.5, 0.5, 0.5], ["Ta", "2h", 0.5, 0.5, 0.1052], ["Ta", "2h", 0.5, 0.5, 0.3015], ["W", "2g", 0, 0, 0.2008], ["W", "2g", 0, 0, 0.4008]], "relaxed_in": "r²SCAN", "starting_structure": "a calculated one from the Alexandria database"}, "ground_state": {"method": "r²SCAN", "program": "dft", "energy_above_hull_meV_per_atom": 33, "magnetic_order": "antiferromagnetic"}, "notes_on_the_results": {"notes": ["In 10²¹ V/m², Vzz comes out as +0.24 (asymmetry 0.00) at Ta1, +3.81 (asymmetry 0.00) at Ta2 and +0.37 (asymmetry 0.00) at W2. That isn't given as a value, since it changes much with the k-points.", "At Ta3 and W1, a coarser mesh of k-points may change the gradient by up to a quarter, or by 0.04 × 10²¹ V/m² where it is small.", "The gradients are those of the magnetic state, whose order, uneven filling of the orbitals or slight distortion can give a site a gradient or an asymmetry that the structure's symmetry forbids. Where it makes a site's atoms differ, the largest is given. Vzz runs from −2.61 to −2.51 at Ta3 and from +0.33 to +0.37 at W2. An NQR line leaves out the hyperfine field of that order, which would split it.", "The remaining notes are on the crystal's structure and ground state.", "Only some starts reach its moments, and DFT often gives such a metal moments that the real one lacks, so this one's may not be real."]}, "run_times": {"this_property": ["r²SCAN single point with electric field gradients, 2 runs (40 atoms, spin-polarised): 2.8 min (81 k-points) and 4.5 min (169 k-points) on 16 vCPUs (AMD EPYC)."]}}